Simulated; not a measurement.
{"material": "amorphous SiO₂/largely crystalline HfO₂ with an oxide layer of 50% Ce and 50% Gd", "family": "dipole layers between amorphous silica and largely crystalline hafnia", "design": {"dopant": "Ce", "codopant": "Gd", "share": 50}, "added_cations_1e14_per_cm2": {"Ce": 3.63, "Gd": 3.63}, "method": "Learned potentials made this structure. NEP89 quenched the two films, and PET-MAD relaxed them, and then, with every mass set to 25 u, melted the middle of the stack at 5000 K, held it at 3200 K for 4.5 ps, cooled it to 1400 K in 9 ps and then to 100 K, and relaxed it. r²SCAN in VASP at 420 eV (PAW, Γ point, dipole correction) then relaxed it for up to 12 steps, towards 0.12 eV/Å. Atoms tagged 0 stayed where the potentials put them, and those tagged 2 moved as one body. A threshold shift is the vacuum step of a blank, which is the same stack with a layer of HfO₂, less this stack's. The learned potential is poor for open 4f shells, so it melted Y in place of Gd, and only the DFT relaxation tells the two apart. There Gd is trivalent, with its 4f electrons held in the core, so their levels are left out of the gap. Our DFT code has no PAW file of Eu, Gd or Yb with 4f in the core, so VASP calculated these cells. The undoped ones are our DFT code's.", "check_against_measurements": "This method missed its check: for six elements, differences between mean shifts were 0.32 V off, where 0.25 was allowed and predicting no change gives 0.44. That supports a large change's direction, and not its size. The other quantities are unchecked. No measured shift was compared for Ce. Measured with Gd alone, in other stacks: about −0.35 V from a cap of unknown dose, though +0.11 V without the gate's silicon overlayer (Caraveo-Frescas et al., Applied Physics Letters, 2012).", "limits": "There is no silicon channel, gate metal or fixed charge, and the layer was put at the interface by hand. The potentials have no explicit long-range electrostatics. PET-MAD's energies favour large dipoles more than r²SCAN's do, so it probably exaggerates differences between layers. The slab's free faces can set its gap. The melt's height is fixed by an assumed volume for each oxide, which the added thickness mostly repeats.", "note": "This is one small glass. Its step scatters from glass to glass by 0.6 to 1.2 V, depending on the layer, so only the mean of many is a prediction. A state's shares are of its weight inside VASP's PAW spheres, and another division would give other shares.", "zero_of_the_shifts": "The blank only adds HfO₂ to HfO₂, which should shift nothing, yet its vacuum step lies 0.26 ± 0.05 V from that of the stack with no layer, for an unknown cause. So the zero of these shifts is unsure by about that much, and those from the blank were mostly more negative than the measured ones.", "threshold_shift_of_all_cells_V": {"mean": -0.372, "standard_error": 0.061, "cells": 125, "mean_from_the_stack_with_no_layer": -0.116}, "r2SCAN": {"vacuum_step_hafnia_less_silica_eV": -1.35, "slab_gap_eV": 1.209, "highest_filled_state_shares": {"Si": 0.0, "O": 0.94, "Hf": 0.06, "Ce": 0.0, "Gd": 0.0}, "lowest_empty_state_shares": {"Si": 0.0, "O": 0.01, "Hf": 0.0, "Ce": 0.98, "Gd": 0.0}, "threshold_shift_V": -0.277, "largest_force_left_eV_per_angstrom": 0.053, "dopants": {"Ce": {"effective_coordination_number": 5.53, "oxygen_bond_angstrom": 2.293, "share_of_its_oxygens_on_Si": 0.54, "share_of_its_oxygens_on_Hf": 0.58}, "Gd": {"effective_coordination_number": 5.95, "oxygen_bond_angstrom": 2.34, "share_of_its_oxygens_on_Si": 0.43, "share_of_its_oxygens_on_Hf": 0.7}}, "Si_O_Si_bridges": 40, "oxygens_on_one_Si": 16, "O_O_bonds": 0}, "structure_from_the_learned_potentials": {"cell_angstrom": [10.5, 10.5, 30.0], "elements": "Si Si O O Si O O Si O Si Si Si O O O O Si Si O O O O Si O O O O O Si O Si O O O O O Si O Si O Si O O O O O O O O O Si O Si Si Si Si O Si O O O O O Si Si O O O O O O Si O O O O O O Hf O O O O O Hf O O Hf O Hf O O Hf O O O Hf Hf O Hf Hf O O Hf O O O O Hf Hf O Hf Hf Hf O O O O Hf O O O O O O O Hf O Hf Hf O O Hf O O O O Hf Hf Hf O Hf O O Ce Ce Gd O O O Gd O O O O O Ce O Gd Gd O O O O Ce O", "tags": "1001111011100101110100101010010110101001110001111110100011100001001110101122122121122222211111211212222112122221212111122211111121222121212111221111111111111111111111", "positions_angstrom": [[4.479, 4.975, 13.948], [10.06, 7.42, 6.55], [2.42, 7.739, 7.689], [3.724, 7.992, 9.991], [2.445, 10.108, 12.313], [0.768, 3.537, 9.734], [6.428, 3.515, 10.673], [6.4, 3.985, 7.097], [5.326, 9.891, 10.41], [1.8, 5.678, 14.43], [8.197, 0.758, 12.392], [7.18, 6.887, 6.244], [9.618, 8.591, 7.602], [4.416, 8.109, 16.444], [2.889, 2.609, 8.613], [0.455, 9.438, 9.964], [9.924, 3.742, 10.612], [7.732, 3.858, 9.82], [6.654, 5.325, 6.154], [5.4, 4.744, 12.64], [2.307, 5.9, 5.893], [6.117, 7.909, 5.513], [5.0, 3.795, 11.391], [0.992, 3.598, 7.087], [4.152, 4.482, 10.194], [8.722, 7.001, 5.684], [9.238, 8.18, 11.726], [6.251, 1.048, 8.66], [8.091, 9.01, 7.967], [0.852, 4.374, 14.601], [3.432, 8.661, 8.539], [3.715, 9.134, 12.293], [2.636, 0.661, 13.523], [0.709, 1.144, 8.534], [8.823, 4.967, 10.418], [4.889, 4.062, 7.666], [0.142, 7.797, 15.07], [2.571, 5.163, 8.367], [4.986, 8.916, 6.138], [10.431, 7.122, 16.557], [1.517, 0.067, 9.481], [8.848, 2.653, 9.994], [0.806, 8.001, 5.646], [0.138, 6.085, 7.311], [6.625, 2.439, 6.515], [7.533, 10.076, 13.278], [7.192, 1.004, 11.151], [8.418, 5.411, 13.607], [2.156, 0.578, 10.95], [1.21, 8.962, 15.43], [4.738, 8.58, 11.155], [2.778, 10.134, 8.531], [10.289, 9.36, 11.476], [1.266, 2.675, 8.422], [3.678, 4.028, 8.733], [6.469, 0.862, 7.036], [2.924, 5.178, 13.349], [5.572, 7.203, 15.742], [3.985, 2.691, 12.002], [7.447, 4.266, 8.296], [7.717, 10.283, 6.98], [4.834, 8.659, 7.745], [3.55, 8.438, 5.452], [6.659, 0.123, 9.934], [1.484, 5.181, 7.141], [7.299, 7.582, 7.73], [10.408, 3.684, 12.14], [7.796, 9.545, 9.459], [1.079, 9.25, 12.478], [5.354, 0.035, 6.111], [5.908, 7.686, 11.787], [2.321, 7.546, 6.074], [1.354, 9.585, 19.238], [7.302, 4.353, 20.846], [3.638, 4.314, 24.497], [6.084, 7.808, 24.545], [2.503, 2.504, 16.679], [6.404, 6.056, 22.733], [7.52, 0.809, 23.013], [6.531, 6.113, 16.519], [3.683, 6.053, 22.537], [7.413, 0.804, 20.925], [3.681, 8.469, 18.789], [8.937, 9.556, 22.536], [7.521, 4.308, 23.019], [8.891, 7.809, 24.494], [3.637, 0.809, 24.488], [2.272, 7.806, 23.015], [6.079, 0.804, 24.538], [1.202, 6.054, 20.385], [5.015, 10.105, 20.051], [1.934, 4.25, 20.991], [10.326, 9.457, 20.489], [4.353, 3.77, 14.996], [8.885, 0.811, 24.489], [6.738, 0.738, 18.492], [3.167, 9.483, 20.453], [10.185, 6.056, 24.122], [2.237, 7.757, 20.979], [2.272, 4.308, 23.019], [4.937, 9.554, 24.116], [6.402, 2.559, 22.73], [1.157, 9.557, 22.735], [8.951, 0.942, 18.188], [5.684, 3.685, 18.129], [6.083, 4.304, 24.548], [1.651, 5.994, 18.497], [8.931, 2.562, 22.536], [4.934, 6.055, 24.124], [2.269, 0.808, 23.017], [3.682, 2.564, 22.538], [8.377, 5.99, 20.304], [7.524, 7.806, 23.018], [4.696, 2.59, 16.648], [1.153, 6.056, 22.728], [1.105, 3.018, 18.886], [4.127, 1.49, 18.471], [7.418, 7.755, 20.87], [0.304, 2.943, 20.687], [8.889, 4.314, 24.494], [3.685, 9.554, 22.532], [1.152, 2.557, 22.727], [6.472, 8.726, 18.163], [8.887, 9.522, 19.133], [9.284, 3.994, 16.125], [10.134, 1.067, 20.129], [2.035, 1.236, 18.495], [0.478, 2.022, 14.089], [10.184, 9.556, 24.124], [9.363, 3.756, 14.064], [0.834, 7.804, 24.544], [0.828, 0.808, 24.546], [4.934, 2.557, 24.123], [8.269, 2.856, 18.532], [0.832, 4.304, 24.545], [8.3, 5.928, 18.358], [3.641, 7.807, 24.487], [6.915, 9.512, 19.978], [10.183, 2.557, 24.121], [7.515, 4.293, 17.159], [6.681, 8.27, 15.193], [4.857, 9.984, 17.757], [6.408, 9.555, 22.725], [8.931, 6.059, 22.536], [1.966, 2.722, 12.818], [6.305, 2.43, 19.856], [1.002, 4.333, 16.994], [5.13, 0.676, 16.083], [10.026, 4.747, 20.401], [6.742, 2.822, 15.943], [1.456, 0.612, 15.48], [10.117, 7.416, 20.412], [0.873, 6.884, 13.929], [9.16, 8.212, 14.663], [8.246, 2.047, 13.431], [8.466, 10.378, 16.557], [7.704, 7.513, 13.078], [2.388, 5.913, 15.918], [7.118, 0.701, 15.139], [8.208, 7.969, 16.902], [2.332, 0.829, 20.784], [4.931, 6.417, 14.48], [2.773, 10.247, 17.146], [0.292, 1.023, 17.346], [2.249, 7.914, 17.295], [9.65, 0.334, 11.803]]}, "structure_after_r2SCAN": {"cell_angstrom": [10.5, 10.5, 30.0], "elements": "Si Si O O Si O O Si O Si Si Si O O O O Si Si O O O O Si O O O O O Si O Si O O O O O Si O Si O Si O O O O O O O O O Si O Si Si Si Si O Si O O O O O Si Si O O O O O O Si O O O O O O Hf O O O O O Hf O O Hf O Hf O O Hf O O O Hf Hf O Hf Hf O O Hf O O O O Hf Hf O Hf Hf Hf O O O O Hf O O O O O O O Hf O Hf Hf O O Hf O O O O Hf Hf Hf O Hf O O Ce Ce Gd O O O Gd O O O O O Ce O Gd Gd O O O O Ce O", "tags": "1001111011100101110100101010010110101001110001111110100011100001001110101122122121122222211111211212222112122221212111122211111121222121212111221111111111111111111111", "positions_angstrom": [[4.485, 4.855, 13.977], [10.06, 7.42, 6.55], [2.42, 7.739, 7.689], [3.715, 7.984, 9.99], [2.454, 10.073, 12.297], [0.757, 3.523, 9.74], [6.408, 3.47, 10.645], [6.4, 3.985, 7.097], [5.333, 9.866, 10.4], [1.794, 5.572, 14.442], [8.2, 0.683, 12.393], [7.18, 6.887, 6.244], [9.618, 8.591, 7.602], [4.418, 8.004, 16.458], [2.889, 2.609, 8.613], [0.468, 9.405, 9.949], [9.91, 3.691, 10.617], [7.723, 3.824, 9.812], [6.654, 5.325, 6.154], [5.404, 4.638, 12.664], [2.307, 5.9, 5.893], [6.117, 7.909, 5.513], [4.989, 3.74, 11.381], [0.992, 3.598, 7.087], [4.136, 4.463, 10.208], [8.722, 7.001, 5.684], [9.271, 8.111, 11.709], [6.251, 1.048, 8.66], [8.091, 9.01, 7.967], [0.826, 4.283, 14.591], [3.432, 8.661, 8.539], [3.74, 9.126, 12.294], [2.632, 0.628, 13.513], [0.709, 1.144, 8.534], [8.809, 4.919, 10.45], [4.889, 4.062, 7.666], [0.154, 7.69, 15.086], [2.571, 5.163, 8.367], [4.986, 8.916, 6.138], [10.436, 6.973, 16.553], [1.508, 0.056, 9.472], [8.838, 2.611, 9.967], [0.806, 8.001, 5.646], [0.138, 6.085, 7.311], [6.625, 2.439, 6.515], [7.565, 9.958, 13.244], [7.185, 0.981, 11.171], [8.44, 5.317, 13.64], [2.146, 0.553, 10.95], [1.238, 8.832, 15.477], [4.748, 8.552, 11.146], [2.778, 10.134, 8.531], [10.304, 9.305, 11.458], [1.266, 2.675, 8.422], [3.678, 4.028, 8.733], [6.469, 0.862, 7.036], [2.926, 5.052, 13.374], [5.577, 7.1, 15.757], [3.972, 2.625, 11.976], [7.447, 4.266, 8.296], [7.717, 10.283, 6.98], [4.834, 8.659, 7.745], [3.55, 8.438, 5.452], [6.657, 0.117, 9.933], [1.484, 5.181, 7.141], [7.299, 7.582, 7.73], [10.379, 3.569, 12.149], [7.802, 9.546, 9.461], [1.097, 9.203, 12.466], [5.354, 0.035, 6.111], [5.903, 7.641, 11.781], [2.321, 7.546, 6.074], [1.332, 9.407, 19.3], [7.306, 4.2, 20.859], [3.634, 4.147, 24.496], [6.079, 7.642, 24.543], [2.509, 2.368, 16.703], [6.399, 5.89, 22.731], [7.516, 0.642, 23.011], [6.539, 6.004, 16.533], [3.678, 5.887, 22.535], [7.405, 0.641, 20.932], [3.688, 8.292, 18.816], [8.933, 9.389, 22.534], [7.516, 4.141, 23.017], [8.887, 7.642, 24.492], [3.633, 0.643, 24.486], [2.267, 7.639, 23.013], [6.074, 0.637, 24.536], [1.184, 5.893, 20.415], [4.992, 9.946, 20.064], [1.909, 4.092, 21.004], [10.293, 9.296, 20.526], [4.354, 3.652, 15.029], [8.88, 0.644, 24.488], [6.73, 0.592, 18.518], [3.149, 9.301, 20.465], [10.181, 5.89, 24.12], [2.233, 7.573, 20.989], [2.267, 4.141, 23.017], [4.932, 9.388, 24.115], [6.398, 2.392, 22.729], [1.153, 9.39, 22.733], [8.949, 0.789, 18.238], [5.684, 3.569, 18.147], [6.078, 4.137, 24.547], [1.62, 5.854, 18.526], [8.926, 2.395, 22.535], [4.93, 5.888, 24.123], [2.264, 0.642, 23.016], [3.677, 2.398, 22.536], [8.382, 5.839, 20.323], [7.519, 7.639, 23.017], [4.692, 2.462, 16.681], [1.148, 5.889, 22.726], [1.095, 2.856, 18.923], [4.132, 1.383, 18.504], [7.409, 7.598, 20.879], [0.284, 2.79, 20.713], [8.885, 4.147, 24.493], [3.68, 9.387, 22.53], [1.147, 2.39, 22.726], [6.443, 8.596, 18.195], [8.863, 9.375, 19.162], [9.251, 3.854, 16.124], [10.131, 0.906, 20.155], [2.04, 1.096, 18.557], [0.467, 1.944, 14.116], [10.18, 9.389, 24.122], [9.354, 3.653, 14.077], [0.829, 7.638, 24.543], [0.823, 0.642, 24.544], [4.929, 2.39, 24.122], [8.26, 2.708, 18.543], [0.828, 4.138, 24.543], [8.299, 5.753, 18.382], [3.636, 7.641, 24.485], [6.89, 9.358, 20.008], [10.178, 2.39, 24.12], [7.499, 4.151, 17.181], [6.683, 8.174, 15.206], [4.844, 9.846, 17.79], [6.403, 9.388, 22.723], [8.926, 5.892, 22.534], [1.948, 2.657, 12.837], [6.29, 2.297, 19.87], [0.96, 4.192, 17.027], [5.09, 0.547, 16.13], [10.018, 4.593, 20.405], [6.711, 2.682, 15.981], [1.477, 0.505, 15.529], [10.103, 7.259, 20.427], [0.892, 6.793, 13.933], [9.182, 8.126, 14.667], [8.249, 1.95, 13.458], [8.471, 10.249, 16.6], [7.733, 7.43, 13.065], [2.384, 5.797, 15.929], [7.088, 0.524, 15.157], [8.216, 7.834, 16.948], [2.332, 0.664, 20.786], [4.927, 6.3, 14.51], [2.772, 10.115, 17.242], [0.291, 0.887, 17.408], [2.262, 7.741, 17.33], [9.652, 0.276, 11.787]]}, "run_times": ["melt and quench of 2 cells with the learned potential PET-MAD, 64 runs (166 atoms): 2,301 to 6,951 s each on 4 vCPUs (AMD EPYC, Intel Xeon).", "r²SCAN relaxation in VASP, 128 runs (166 atoms): 1,410 to 22,341 s each on 16 vCPUs (AMD EPYC, Intel Xeon).", "HSE06 single point in VASP, 4 runs (166 atoms): 1,555 to 2,785 s each on 16 vCPUs (AMD EPYC, Intel Xeon)."]}